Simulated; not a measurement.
{"formula": "LaSc2Mg", "space_group": "P4mm", "property": "a calculation that gave no result", "of": {"calculation": "magnetocrystalline anisotropy", "settings": {"functional": "r2SCAN", "self-consistent": false}}, "method": {"name": "magnetocrystalline anisotropy, for the crystal as relaxed in r²SCAN", "program": "dft"}, "notes": ["The remaining notes are on the crystal's structure and ground state.", "r²SCAN can give a metal moments that are too large, or that the real one lacks, and can choose the wrong order."], "caution": "The crystal's structure or ground state is in some doubt; see the notes after the results.", "structure": {"cell": {"a": 3.439, "c": 9.383}, "sites": [["La", "1a", 0, 0, 0], ["Sc", "1a", 0, 0, 0.4919], ["Sc", "1b", 0.5, 0.5, 0.717], ["Mg", "1b", 0.5, 0.5, 0.2702]], "relaxed_in": "r²SCAN", "starting_structure": "a calculated one from the Alexandria database"}, "ground_state": {"method": "r²SCAN", "program": "dft", "energy_above_hull_meV_per_atom": 72, "magnetic_order": "ferromagnetic", "kind_of_order_is_decided_in_this_method": false}, "notes_on_the_results": {"notes": ["The anisotropy is not settled, since the spins' response to spin–orbit coupling could not be solved.", "The remaining notes are on the crystal's structure and ground state.", "The magnetic order is undecided, since the lowest states are too close to rank with confidence."]}, "run_times": {"this_calculation": ["r²SCAN single point with force-theorem magnetic anisotropy, stopped by an error (4 atoms, 432 k-points, spin-polarised): 22 s on 16 vCPUs (Intel Xeon)."]}}